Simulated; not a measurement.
{"step": "SiH3N(CH3)2* → SiH2N(CH3)2* + H*", "covered_by": "Si*, 18 in the cell, or 11.8 a nm²", "face": "TaSi₂(10-12)", "about": "Part of a network of reactions for the thermal atomic layer deposition of TaSi2 on itself. The slab was cut from the crystal at rev-vdW-DF2's lattice (a = 4.800, c = 6.586 Å), and is 7.6 Å thick, with its lowest 52% of atoms held and Si outermost. In rev-vdW-DF2 it had the lowest surface energy of 24 endings of 6 low-index faces that aren't polar, each in its smallest cell, at chemical potentials midway between those of the film's equilibria with its two neighbouring solids. In rev-vdW-DF2's tests of this slab with Cl, CO and an adatom, a finer k-mesh than the energies' moved an energy of adsorption by up to 0.009 eV (0.6%), a wider cell (where the site was the same) by 0.01 eV (0.7%), and more held layers by 0.06 eV (3.8%), where the percentages are of those energies' mean size.", "method": "Plane-wave PAW DFT in our DFT code. rev-vdW-DF2 made the structures and vibrations, from starts that learned potentials proposed, and r²SCAN+rVV10, optB88-vdW and RPBE are single points on those structures. optB88-vdW is close kin to rev-vdW-DF2, so their agreement shows little. RPBE has no dispersion, so it binds large fragments too weakly, to the slab and to each other. A star marks what is adsorbed. Energies are electronic, with no zero-point energy unless they say so. PET-MAD ran with D3 dispersion. The slab is Ta27Si60, with its lowest 45 atoms held, in a cell of 1.53 nm² by 27.5 Å, with a dipole correction. Its k-mesh is 2×2 shifted for structures and 3×3 shifted for energies, which are extrapolated from a Gaussian smearing of 0.2 eV. Each energy had a search for lower electronic states. rev-vdW-DF2's also tested for a magnet, and the other methods have spin only where it found one. In a bond or a structure the slab's atoms are marked (s) and the layer's (l), and z is from the slab's highest atom under the layer alone. Atoms count as bonded within 1.22 times the sum of their covalent radii plus 0.1 Å, and hollows of different stacking aren't told apart. Wavenumbers are with the slab held still, so by the reduced mass the stretch of a bond to one of its atoms is too low, by up to about half where that atom is much the lighter. The layer is held still too, so the stretch of a heavy atom's bond to one of its light atoms can be several times too low. The layer serves as the surface. Its atoms stay near their places in the lowest arrangement found in which all touch the slab, and none of the slab's moves by over about 1.8 Å. Each energy is taken against that layer alone. Whatever the equation names is added to the whole layer. Whether such a layer would form, or last at a process's temperature, isn't tested here. Each reactant and product is at its lowest found, in a cell of its own with the whole layer. But SiH3N(CH3)2* was sought by landing the free molecule, so a lower form may lie behind a barrier. A path may pass through such a form, and the values still count from the given one.", "the_layer_alone_in_rev-vdW-DF2": {"copies_by_their_bonds": {"Si to 1 Si and 1 Ta": 5, "Si to 3 Si and 1 Ta": 4, "Si to 2 Si and 2 Ta": 4, "Si to 1 Si": 2, "Si to 4 Si and 2 Ta": 1, "Si to 1 Si and 2 Ta": 1, "no bond to the slab": 1}, "contacts_of_bonding_length_between_copies": {"Si–Si": 20}, "it_rebuilds_the_face": "It moves atoms of the slab by up to about 1.6 Å."}, "search": "The learned potential PET-MAD began 18 scans and 40 guesses with the bonds half made, and refined the lowest. DFT tried 3 of its lowest paths, and a lower one may exist. Moves between sites are taken to be faster than the step.", "known_errors": ["Against 15 barriers of small molecules on Ru, Rh, Ir and NiAl, derived from measurements (three are those of functionals that match molecular beams, one of them RPBE), the mean absolute error was 0.41 eV (46% of the mean size) in rev-vdW-DF2, 0.50 (55%) in r²SCAN+rVV10, 0.35 (39%) in optB88-vdW and 0.16 (18%) in RPBE. On average rev-vdW-DF2 put the 7 from the gas 0.56 eV (77%) too low, the 5 splittings on the surface 0.29 eV (31%) too low and the 3 recombinations 0.28 eV (22%) too high. In rev-vdW-DF2, 29 differences between them of over 0.2 eV (0.87 on average) were 58% off, and 86% had the right sign. So rev-vdW-DF2 missed our pass mark (0.2 eV and 25%, with differences under 50% off and 85% right in sign). RPBE met it. Trends between faces are barely tested. No measured case had a halogen, a precursor or a large ligand, or was on Mo or a silicide.", "That check is of clean faces. Among spectators only two values were checked, water's binding among O on Ru and CO's barrier to burning among O on Rh (with 0.44 of a layer, against the measured 0.5), and the mean absolute error was 0.18 eV (20% of the mean size) in rev-vdW-DF2, 0.33 (37%) in r²SCAN+rVV10, 0.18 (21%) in optB88-vdW and 0.27 (30%) in RPBE. These are too few for a pass.", "A lower arrangement may exist. A fragment that is no step's reactant has seldom had such a start.", "Of 161 random states and tops on covered faces, a search twice as long from another seed found one lower by over 0.1 eV for 29 (18%), by 1.12 eV at most, and only a higher one for 25. It found one for 1 of the 2 that had none.", "In 14 random cases with no spin in the narrower cells, VASP's r²SCAN+rVV10 gave the saddles' heights over their two ends within 0.008 eV of this program's on average (1.0% of their mean size), and 0.04 eV at worst."], "outcome": "The top is a saddle that was converged on DFT's forces, with a negative curvature along its mode. DFT relaxations from its two sides gave the structures before and after it. Those could stop at 0.05 eV/Å, so either may be a shelf and no true minimum.", "top_above_the_reactants_eV": {"covered": {"rev-vdW-DF2": 0.62, "r²SCAN+rVV10": 0.58, "optB88-vdW": 0.73, "RPBE": 0.81, "range": "0.23 eV, 34% of their mean size (0.15 eV without RPBE)"}, "clean": {"rev-vdW-DF2": 0.1, "r²SCAN+rVV10": 0.1, "optB88-vdW": 0.12, "RPBE": 0.13}}, "top_above_the_free_molecule_eV": {"covered": {"rev-vdW-DF2": -0.46, "r²SCAN+rVV10": -0.63, "optB88-vdW": -0.37, "RPBE": 0.71, "range": "1.34 eV, 247% of their mean size (0.26 eV without RPBE)", "signs": "differ, but only by RPBE's"}, "clean": {"rev-vdW-DF2": -1.55, "r²SCAN+rVV10": -1.73, "optB88-vdW": -1.36, "RPBE": -0.38}}, "rise_of_the_top_from_the_clean_face_eV": {"rev-vdW-DF2": 1.1, "r²SCAN+rVV10": 1.09, "optB88-vdW": 0.99, "RPBE": 1.09, "range": "0.11 eV, 10% of their mean size (0.11 eV without RPBE)", "signs": "agree"}, "rates": {"about": "By transition-state theory, at kT/h over the highest in free energy of the top and the two sides, with no tunnelling, diffusion or count of equivalent paths. Where two fragments meet, a constant is per site, and is to be multiplied by both coverages. The adsorbate's atoms vibrate harmonically on a rigid slab, with imaginary modes and those under 50 cm⁻¹ raised to that, which understates the entropy of what is loosely bound. They leave out the layer's own vibrations and the entropy of its arrangements. The products apart have no energy here, so no rise to them is counted.", "°C": [200, 300, 400], "forward": {"rev-vdW-DF2_zero_point_change_to_the_top_eV": -0.07, "rev-vdW-DF2_prefactor_over_the_top_at_300_°C_per_s": "4.4e+11", "log10_rate_constant_per_s": {"rev-vdW-DF2": [5.8, 6.8, 7.6], "r²SCAN+rVV10": [6.2, 7.2, 7.8], "optB88-vdW": [4.7, 5.9, 6.8], "RPBE": [3.8, 5.2, 6.1], "range": [2.4, 2.0, 1.7], "range_without_RPBE": [1.5, 1.3, 1.0]}}, "from_the_gas": {"about": "Of an ideal gas that is trapped at every collision, and then either leaves or takes this step, on 15 sites a nm².", "collisions_per_site_and_s_at_10_Pa": [9300.0, 8500.0, 7800.0], "log10_chance_per_collision": {"rev-vdW-DF2": [-1.4, -2.1, -2.6], "r²SCAN+rVV10": [-0.1, -0.7, -1.3], "optB88-vdW": [-2.3, -2.9, -3.3], "RPBE": [-13.8, -12.4, -11.4], "range": [13.7, 11.7, 10.1], "range_without_RPBE": [2.2, 2.2, 2.0]}}}, "in_rev-vdW-DF2": {"apart": {"SiH3N(CH3)2*": "N to 1 Si", "H*": "H to 1 Si"}, "along_the_path": {"before": {"eV_against_the_top_on_the_structures_mesh": -0.48, "parting_Si10–H12_Å": 1.48, "bonded": "N to 1 Si"}, "top": {"eV_against_the_top_on_the_structures_mesh": 0.0, "parting_Si10–H12_Å": 1.63, "bonded": "N to 1 Si; Si to 1 Si; H to 1 Si"}, "after": {"eV_against_the_top_on_the_structures_mesh": -0.53, "parting_Si10–H12_Å": 2.24, "bonded": "N to 1 Si; Si to 1 Si; H to 1 Si"}}, "at_the_top": {"bonds_to_the_slab_Å": {"N5–Si(l)": [1.91], "Si10–Si(l)": [2.71], "H12–Si(l)": [1.88]}, "own_bonds_Å": {"C1–N5": 1.49, "N5–C6": 1.49, "N5–Si10": 1.96, "Si10–H11": 1.52, "Si10–H12": 1.63, "Si10–H13": 1.5}, "bader_charge_e": -0.4, "bader_charges_e": {"C1": 0.28, "N5": -1.5, "C6": 0.27, "Si10": 2.17}, "work_function_eV": {"the_layer_alone": 4.92, "with_it": 4.07}, "wavenumbers_cm-1": "47 82 98 162 200 211 230 262 293 316 389 467 483 649 749 759 802 868 970 996 1081 1095 1151 1197 1218 1385 1411 1419 1432 1440 1450 1983 2081 2933 2938 3009 3010 3021 3044", "structure_Å": "C1 0.00 0.00 3.90; H2 -0.63 -0.86 3.64; H3 -0.40 0.49 4.80; H4 1.03 -0.34 4.09; N5 0.00 0.97 2.76; C6 0.86 2.14 3.13; H7 0.91 2.85 2.29; H8 0.43 2.65 4.00; H9 1.88 1.79 3.35; Si10 -1.83 1.54 2.36; H11 -2.44 0.17 2.59; H12 -1.31 2.79 1.45; H13 -2.14 2.28 3.64; Si(l) 0.53 0.17 1.12; Si(l) -3.00 1.17 -0.06; Si(l) -0.68 3.66 -0.10"}}, "notes": ["SiH3N(CH3)2* is bound differently on the clean face (N to 1 Si; Si to 1 Si and 2 Ta; H to 1 Ta (×2)), so the two faces' values are of unlike states.", "SiH3N(CH3)2* is taken as it lands from the gas, with no full bond from its Si to the slab. A form with one may be much lower, and may be the one in which it lands on another face.", "The two faces' tops are bound in unlike ways, so their difference includes a change of path."], "doubts": ["Some of these results are doubtful; see the notes after them."], "notes_on_the_results": {"doubts": ["In rev-vdW-DF2 1 of 3 starts of SiH3N(CH3)2* on the clean face didn't stay as they were. The lowest of those became SiH2N(CH3)2* + H*, 0.13 eV above the given state, which may be short-lived.", "On a rigid slab the saddle has no imaginary mode, so its lowest one is left out of the rates."]}, "run_times": ["a search for a fragment's layers with the learned potential PET-MAD (120 atoms): 3,167 s on 16 vCPUs (AMD EPYC).", "anneals by molecular dynamics, and relaxations with a learned potential, and not DFT (105 atoms): 94 s on one shared H100.", "relaxations with a learned potential, and not DFT (105 atoms): 2 s on one shared H100.", "rev-vdW-DF2 relaxation of a slab in our DFT code, 5 runs (105 atoms): 73 to 302 s each on 16 vCPUs (AMD EPYC, Intel Xeon).", "rev-vdW-DF2 single point on a slab in our DFT code, with a search for lower electronic states, 4 runs (105 to 118 atoms): 32 to 696 s each on 16 vCPUs (AMD EPYC, Intel Xeon).", "a search for a fragment's poses with the learned potential PET-MAD (118 atoms): 963 s on 16 vCPUs (Intel Xeon).", "a search for a step's saddles with the learned potential PET-MAD (118 atoms): 2,851 s on 16 vCPUs (Intel Xeon).", "rev-vdW-DF2 search for a saddle and its ends in our DFT code, with the learned potential PET-MAD choosing the steps (118 atoms): 2,154 s on 16 vCPUs (Intel Xeon).", "r²SCAN+rVV10 single point on a slab in our DFT code, with a search for lower electronic states, 2 runs (105 to 118 atoms): 628 to 763 s each on 16 vCPUs (Intel Xeon).", "optB88-vdW single point on a slab in our DFT code, with a search for lower electronic states, 2 runs (105 to 118 atoms): 74 to 92 s each on 16 vCPUs (AMD EPYC).", "RPBE single point on a slab in our DFT code, with a search for lower electronic states, 2 runs (105 to 118 atoms): 79 to 91 s each on 16 vCPUs (AMD EPYC, Intel Xeon).", "rev-vdW-DF2 force constants of an adsorbate by finite differences in our DFT code, 3 runs (118 atoms): 451 to 1,124 s each on 16 vCPUs (AMD EPYC, Intel Xeon)."]}